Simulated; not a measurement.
{"formula": "Ba4Zr3O10", "space_group": "I4/mmm", "property": "point defect", "of": {"defect": "Dy on Ba's site", "site": ["Ba", "4e", 0, 0, 0.2963]}, "method": {"name": "r²SCAN supercell at one k-point, searched from several starting structures in PBEsol, corrected for its size, and set against HSE06's band edges, with the 4f electrons of Dy held in the core, as many as Dy³⁺ has", "program": "VASP 6.6.1, with our DFT code for the band edges and the permittivity, and pydefect 0.10.1 for the correction", "known_error": "This sort of defect wasn't checked systematically, but donors' levels deeper than 0.1 eV were 0.4 eV from measured ones on average, and anion vacancies' 0.6 eV; any level at which the 4f shell of Dy gains or loses an electron is missing, and so is any charge that needs one; formation energies were 0.5 eV off for Schottky and Frenkel pairs, nearly all in halides, and a like calculation of neutral oxygen vacancies was 0.8 eV off."}, "notes": ["Charges from +1 to −1 were calculated, in a supercell of 85 atoms whose images lie 9.4 Å apart. There, at one mean-value k-point, away from Γ, VASP relaxed eleven defect structures with PBEsol, and then, with r²SCAN, the best at each charge that the defect held. A relaxation stops, often at its first step in the second functional, once it is predicted to gain under 4 meV more in the first or 8 meV in the second, and that gain is counted. One that runs out of steps may have up to 50 meV left. The size correction (after Kumagai and Oba) uses a static permittivity of 28 to 47 by axis. Of two sites it is on the one that is lowest at a charge of +1, by 0.69 eV in PBEsol. Its other charges were started only there, and on another site its levels may differ.", "The remaining notes are on the crystal's structure and ground state.", "The gap in r²SCAN is typically 20 to 30% too narrow, by our tests."], "caution": "Some of these results are doubtful; see the notes after them.", "structure": {"cell": {"a": 4.204, "c": 30.258}, "sites": [["Ba", "4e", 0, 0, 0.2963], ["Ba", "4e", 0, 0, 0.4311], ["Zr", "2a", 0, 0, 0], ["Zr", "4e", 0, 0, 0.1399], ["O", "4c", 0, 0.5, 0], ["O", "4e", 0, 0, 0.0695], ["O", "4e", 0, 0, 0.2089], ["O", "8g", 0, 0.5, 0.139]], "relaxed_in": "r²SCAN", "starting_structure": "a calculated one from the Alexandria database"}, "values": {"host_band_gap_eV": 4.69, "stable_charges": [1, 0], "further_charges_may_be_stable": true, "transition_levels": [{"charges": "+1/0", "above_valence_band_eV": 4.68, "below_conduction_band_eV": 0.0, "kind": "shallow donor"}], "formation_energy_with_fermi_level_at_valence_band_top_eV": {"+1": -2.66, "0": 2.02}, "formation_energy_with_fermi_level_in_mid_gap_eV": -0.32, "growth_for_these_energies": {"favours_the_defect": "most", "chemical_potentials_from_elements_at_0_K_eV": {"Dy": -1.21, "Ba": 0.0}, "in_equilibrium_with": ["elemental Ba", "solid BaZrO₃ from the Materials Project", "solid BaDy₂O₄ from the Materials Project"]}}, "ground_state": {"method": "r²SCAN", "program": "our DFT code", "energy_above_hull_meV_per_atom": 0, "magnetic_order": "none"}, "notes_on_the_results": {"notes": ["Aligned by the mean electrostatic potential, HSE06's valence-band top lies 0.72 eV below r²SCAN's, and its conduction-band bottom 0.28 eV above r²SCAN's, whose gap is 3.69 eV with the supercell's settings. Unless it is said below, a deep level stays put while those edges move, so its depth changes by that edge's shift.", "The level (+1/0) is shallow: no deeper state of its electron was found by a search that began in PBEsol, and a hydrogen-like model with a calculated band mass of 0.55 free-electron masses binds it by under 0.01 eV.", "At a charge of +1, it has 5 O at 2.18 to 2.38 Å, where Ba had 9 O at 2.64 to 2.98 Å (of which 4 O are now 3.25 Å away), and lies 0.3 Å off the site.", "The 4f electrons of Dy are held in the core, so any band edge, level or trapping that they would bring is left out. At a charge of −1 the extra electrons spread widely from each of the search's usual starting structures that settled in PBEsol, whose conduction band lies too low. So four distorted starting structures were relaxed again at a k-point where that band lies 0.33 eV higher. None gave a settled structure with those electrons localised in the gap. A DX centre isn't ruled out.", "O₂ is taken as no richer than at 1000 K and 1 bar, and all else is at 0 K. With the Fermi level less than 2.66 eV above the valence-band top its energy is below zero, so it would form until it had pushed the Fermi level back.", "Only the nearest neighbours are listed, so longer bonds may be left out. HSE06 often makes so wide a gap too narrow, by a few tenths of an eV or, in the widest, by over 2 eV, so levels may lie further from one edge or both than is given, and one just inside the true gap may be missed. The edges' error also passes into the formation energies of charged states, and of those with a shallow or localised carrier."]}, "run_times": {"this_property": ["Our DFT code, r²SCAN single point (17 atoms, 49 k-points): 16 s on 4 vCPUs (Intel Xeon Platinum 8124M).", "Our DFT code, HSE06 single point with band energies (17 atoms, 25 k-points, bands at 3 k-points): 31 s on 16 vCPUs (AMD EPYC).", "Our DFT code, r²SCAN single point with band energies (17 atoms, 81 k-points, bands at 4 k-points): 5 s on 16 vCPUs (AMD EPYC).", "Our DFT code, r²SCAN DFPT Γ-point phonons, permittivity and Born charges with their ground state (17 atoms, 49 k-points, further k-points of its own for the field's response): 30 s on 16 vCPUs (AMD EPYC).", "pydefect, finite-size charge corrections, 12 runs: 2 to 3 s each on 4 vCPUs (AMD EPYC), summing to 33 s.", "Its runs, timed or not, include those on the perfect crystal, and any on an element, but not those behind its hull of competing phases."]}}